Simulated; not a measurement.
{"formula": "ErO(OH)", "space_group": "P2_1/m", "property": "electronic permittivity and Born charges", "method": {"name": "HSE06 perturbation theory, with the ions held, on the structure from r²SCAN", "program": "our DFT code", "known_error": "In our tests of HSE06 on 19 crystals without moments, the electronic permittivity was typically 2% from the measured one, and at worst 35% too low, but no tested crystal was molecular or hydrogen-bonded or had 4f in the core."}, "notes": ["The indices and the reflectance, at normal incidence, hold well below the gap and above the vibrations, and the polarisability is by Clausius and Mossotti's relation. A single permittivity is a mean over directions, and the single index and the reflectance follow from the mean electronic permittivity. The principal indices are listed lowest first, and the birefringence is their spread.", "Tensors have x along a and y in the plane of a and b, and a Born tensor is that of the atom at its site's listed position, with a row for each direction of the field. An element's sites are numbered in the structure's order.", "The structure's stability wasn't tested in HSE06.", "The remaining notes are on the crystal's structure and ground state.", "Er is calculated as trivalent, with its 4f electrons held in the core, so their moment and levels are left out. Its PAW file is pslibrary's, regenerated with an added f projector that was set by agreement with VASP.", "The gap in r²SCAN is usually too narrow, but the 4f levels that are left out, above all Pr's and Tb's, can really lie inside a wide gap, and make the real one narrower still."], "structure": {"cell": {"a": 4.26, "b": 3.579, "c": 5.88, "beta": 109.17}, "sites": [["Er", "2e", 0.1671, 0.25, 0.3112], ["O", "2e", 0.7332, 0.25, 0.4478], ["O", "2e", 0.7504, 0.25, 0.9378], ["H", "2e", 0.5176, 0.25, 0.9195]], "relaxed_in": "r²SCAN", "starting_structure": "a calculated one from the Materials Project"}, "values": {"electronic_permittivity": 3.34, "refractive_index": 1.83, "principal_refractive_indices": [1.789, 1.843, 1.848], "birefringence": 0.059, "reflectance_below_the_gap": 0.086, "electronic_polarisability_Å3_per_formula_unit": 4.43, "electronic_permittivity_tensor": [[3.4, 0, -0.02], [0, 3.42, 0], [-0.02, 0, 3.2]], "born_charges_e": [{"site": "Er", "mean": 3.57, "tensor": [[3.68, 0, 0.03], [0, 3.67, 0], [0.02, 0, 3.37]]}, {"site": "O1", "mean": -2.34, "tensor": [[-2.76, 0, 0.04], [0, -2.43, 0], [0.03, 0, -1.82]]}, {"site": "O2", "mean": -1.65, "tensor": [[-1.23, 0, 0.01], [0, -1.74, 0], [0.02, 0, -1.98]]}, {"site": "H", "mean": 0.41, "tensor": [[0.32, 0, -0.09], [0, 0.49, 0], [-0.08, 0, 0.43]]}]}, "ground_state": {"method": "r²SCAN", "program": "our DFT code", "energy_above_hull_meV_per_atom": 0, "magnetic_order_without_4f_moments": "none"}, "run_times": {"this_property": ["Our DFT code, HSE06 single point (8 atoms, 36 k-points): 20 s on 16 vCPUs (AMD EPYC).", "Our DFT code, HSE06 DFPT permittivity and Born charges with their ground state (8 atoms, 36 k-points, 144-point k-mesh for the field's response in a reduced basis, 384-point k-mesh for the sum of the electric susceptibility, 24-point k-mesh for the exact exchange in that response): 11 min on 16 vCPUs (AMD EPYC).", "Together these used 3.0 vCPU-hours."]}}